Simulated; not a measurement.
{"formula": "Y3Mg4Ni4", "space_group": "Immm", "property": "relaxed structure and formation energy", "method": {"name": "r²SCAN", "program": "dft", "known_error": "On alloys and other crystals with few anions or none in our tests, it missed measured formation enthalpies by 0.05 eV per atom and volumes by 1.5% on average. Its competing phases and elements may have used any of our builds. Put on one zero, their energies agreed within 0.13 meV per atom in nine of ten, but about one magnetic run in fifty ended in another state."}, "notes": ["The hull is built from a list of measured and predicted phases of these elements, in the same method. Most of those were relaxed by a learned potential and then loosely by DFT, which in a few left the potential's cell as it was.", "In our tests the cohesive energies of 22 transition metals missed by 0.4 eV per atom on average, and a compound carries its elements' errors in proportion.", "The states at the Fermi level are averaged over about 0.1 eV.", "A label such as Y1 counts that element's sites, in the structure's order.", "The formation energy is relative to hcp Y (ferromagnetic in r²SCAN, unlike the real metal; the moments lower that metal by about 40 meV per Y atom), hcp Mg and ferromagnetic fcc Ni.", "Our list of phases has no other structure of this formula, so none was compared."], "values": {"formation_energy_eV_per_atom": -0.186, "energy_above_hull_meV_per_atom": 85, "cohesive_energy_eV_per_atom": 3.62, "band_gap_eV": 0.0, "states_at_fermi_level_per_eV_per_atom": 0.64, "unenhanced_sommerfeld_coefficient_mJ_per_K2_per_mol_of_atoms": 1.5, "density_g_per_cm3": 4.67, "volume_Å3_per_atom": 19.36, "magnetic_order": "none", "dimensions_of_bonding": 3, "is_polar": false, "nearest_neighbours_Å": {"Mg–Ni": 2.6, "Ni–Ni": 2.61, "Y–Ni": 2.86}, "neighbours": {"Y1": "6 Ni (2 at 3.25 and 4 at 3.26 Å), 8 Mg at 3.42 Å and 2 Y at 3.89 Å", "Y2": "6 Ni at 2.86 Å, 6 Mg (4 at 3.20 and 2 at 3.31 Å) and 1 Y at 3.29 Å", "Mg": "4 Ni (2 at 2.60, 1 at 2.64 and 1 at 2.78 Å), 3 Mg (1 at 2.99 and 2 at 3.09 Å) and 5 Y (2 at 3.20, 1 at 3.31 and 2 at 3.42 Å)", "Ni1": "1 Ni at 2.61 Å, 2 Mg at 2.64 Å and 6 Y (4 at 2.86 and 2 at 3.26 Å)", "Ni2": "6 Mg (4 at 2.60 and 2 at 2.78 Å) and 3 Y (2 at 2.86 and 1 at 3.25 Å)"}, "lowest_mixture_of_other_formulas": [{"formula": "Y2Mg3Ni2", "space_group": "Cmmm", "share_of_atoms": 0.636, "formation_energy_eV_per_atom": -0.248, "structure_is_by_analogy": true}, {"formula": "YMgNi4", "space_group": "F-43m", "share_of_atoms": 0.182, "formation_energy_eV_per_atom": -0.337, "structure_is_from": "the Materials Project"}, {"formula": "YMgNi", "space_group": "Cmcm", "share_of_atoms": 0.182, "formation_energy_eV_per_atom": -0.289, "structure_is_by_analogy": true}], "energy_above_that_mixture_meV_per_atom": 85}, "structure": {"cell": {"a": 3.891, "b": 7.836, "c": 13.972}, "sites": [["Y", "2a", 0, 0, 0], ["Y", "4j", 0.5, 0, 0.3821], ["Mg", "8l", 0, 0.3095, 0.3291], ["Ni", "4h", 0, 0.1662, 0.5], ["Ni", "4i", 0, 0, 0.2325]], "relaxed_in": "r²SCAN", "before_relaxation": {"source": "a calculated one from the Alexandria database", "space_group": "Immm", "cell": {"a": 3.928, "b": 7.854, "c": 14}, "sites": [["Y", "2a", 0, 0, 0], ["Y", "4j", 0.5, 0, 0.3818], ["Mg", "8l", 0, 0.3089, 0.3292], ["Ni", "4h", 0, 0.1676, 0.5], ["Ni", "4i", 0, 0, 0.2313]]}}, "notes_on_the_results": {"notes": ["DFT reaches this structure both by itself and after a learned potential has taken the relaxation's first steps. No distortion of lower symmetry was looked for, except any that an order of spins or orbitals brings, so the crystal may be unstable against one.", "No lower state came from starting with parallel or opposed spins."]}, "run_times": {"relaxation_and_ground_state": ["The learned potential PET-OMat, first guess at the structure, which DFT may not use (11 atoms): 12 s on 4 vCPUs (AMD EPYC).", "r²SCAN single point, 9 runs (11 atoms): from 11 s (160 k-points, light settings) to 34 s (160 k-points, spin-polarised, light settings) on 4 vCPUs (AMD EPYC), summing to 3.1 min.", "r²SCAN single point, 4 runs: from 11 s (11 atoms, 540 k-points) to 27 s (22 atoms, 96 k-points, spin-polarised, light settings) on 16 vCPUs (AMD EPYC), summing to 80 s.", "r²SCAN relaxation (11 atoms, 192 k-points, 8 steps): 10 s on 16 vCPUs (AMD EPYC).", "r²SCAN relaxation (11 atoms, 64 k-points, 6 steps): 19 s on 4 vCPUs (AMD EPYC).", "r²SCAN single point with band energies (11 atoms, 225 k-points, bands at 193 k-points): 16 s on 16 vCPUs (AMD EPYC).", "Together these used 43 vCPU-minutes."]}}